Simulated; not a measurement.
{"material": "amorphous La₀.₆Al₀.₄O₁.₅ on SiGe", "family": "amorphous insulators on silicon, germanium and other cubic channels", "design": {"channel": "SiGe", "host": "La", "guest": "Al", "share": 0.4, "nitrogen": 0}, "what": "one periodic stack of amorphous La₀.₆Al₀.₄O₁.₅ and SiGe(001), with two interfaces", "formula": "Al19La29Ge44O88Si44", "method": "A stack is periodic, with two abrupt interfaces on SiGe(001), and has no native oxide, interlayer, hydrogen or fixed charge. The insulator has just enough extra anions to take the electrons of the faces' cut bonds. The channel is an unstrained, ordered cell of eight atoms, and not a random alloy. The insulator was melted and quenched between the faces by the learned potential PET-MAD, with every mass set to 25 u, under restraints that keep the channel whole, its back bonds free of anions, the anions apart and the film unpolarised. Then r²SCAN relaxed it for up to about eight steps at one k-point, with the channel's inner planes held, and lined up the two sides by the potentials at their atoms. The insulator's edges are medians over 6 cells of the glass alone, which PET-MAD quenched and r²SCAN relaxed. They are from PBE0 with 1/ε∞ of exact exchange, in one snapshot of PET-MAD's zero-point and 300 K vibrations. The channel's edges are HSE06's at r²SCAN's lattice, with the valence edge raised as spin–orbit coupling raises r²SCAN's. The code is our DFT code, but for the channel's lattice and spin–orbit shift and the glass's ε∞, which are VASP's.", "check_against_measurements": {"summary": "This method failed its check, against internal photoemission from one group on 12 channels and photoemission from seven groups on silicon. Between channels, a change in the insulator's conduction edge over the channel's valence edge was 0.68 eV off (root mean square), where 0.5 was allowed and predicting no change gives 0.70. A change of insulator was 0.69 eV off for electrons, against 0.64, and 0.87 for holes, against 0.92. Without silica, both were about twice as far off as predicting no change. Against internal photoemission, the conduction edges of insulators other than silica lay 0.5 eV too low on silicon, on average, and 0.5 eV too high on germanium. Barriers for holes were 0.7 eV too high on average, and Al₂O₃'s and HfO₂'s on silicon 0.9 to 2.3 eV too high. Nine of the alloy channels weren't compared, SiGe among them. The channel's gap, which the barrier for electrons subtracts, is unchecked, as are the density, the permittivity and the bonds.", "properties": {}}, "caveats": ["The potential feels no long-range field, and it sets where the ions near the interface end up, and so the interface's dipole. Melting eight pairs again in r²SCAN moved their mean barriers by up to 0.7 eV, and the standard errors leave that out.", "A stack has a gap if r²SCAN gives it over 0.3 eV at its one k-point. The others are averaged in, and the mean is unsound if they are the majority.", "By our own rule, a cell is partly crystallised if its cations' strongest Bragg peak is over half a perfect crystal's. Glassy ones have 0.15 to 0.4 of it, and some lie between.", "The hybrid's gaps of these glasses can miss those of real films by about 2 eV either way. Silica's is 9.9 eV against a measured 8.9 (Afanas'ev and Stesmans, 2000)."], "this_stack": {"electron_barrier_ev": 2.071, "hole_barrier_ev": 3.016, "r2scan_gap_at_one_k_point_ev": 1.127}, "mean_of_all_stacks": {"electron_barrier_ev": 2.449, "hole_barrier_ev": 2.639, "percent_with_a_gap": 60.0}, "partly_crystallised": false, "strongest_bragg_peak_of_the_cations": 0.153, "mean_atom_of_the_channel_faces": {"bonds_to_insulator_anions": 2.062, "bonds_to_insulator_cations": 0.0, "bonds_along_the_face": 0.0, "share_with_under_four_bonds": 0.0}, "largest_force_left_ev_angstrom": 0.506, "quench_ps": 13.8, "structure_from_learned_potential": {"lattice_angstrom": [[11.106, 0.0, 0.0], [0.0, 11.106, 0.0], [0.0, 0.0, 32.675]], "sites_fractional": [["Si", 0.0082, 0.0198, 0.4204], ["Ge", 0.2177, 0.2376, 0.4233], ["Si", 0.0247, 0.5192, 0.4273], ["Ge", 0.2382, 0.7305, 0.4228], ["Si", 0.5265, 0.0375, 0.4335], ["Ge", 0.7454, 0.2467, 0.4237], ["Si", 0.5293, 0.5248, 0.4266], ["Ge", 0.7429, 0.7311, 0.4244], ["Si", 0.1135, 0.3786, 0.3807], ["Ge", 0.3805, 0.1256, 0.3873], ["Si", 0.1197, 0.8748, 0.3829], ["Ge", 0.3861, 0.6226, 0.3826], ["Si", 0.6262, 0.3842, 0.3828], ["Ge", 0.8775, 0.1297, 0.379], ["Si", 0.6198, 0.8841, 0.3886], ["Ge", 0.8874, 0.6221, 0.3826], ["Si", 0.0016, 0.2528, 0.3379], ["Ge", 0.2505, 0.0016, 0.342], ["Si", 0.0028, 0.7518, 0.3396], ["Ge", 0.2496, 0.5002, 0.3405], ["Si", 0.5023, 0.2528, 0.3421], ["Ge", 0.7439, 0.9983, 0.341], ["Si", 0.5063, 0.7558, 0.3419], ["Ge", 0.7519, 0.5031, 0.3398], ["Si", 0.1223, 0.125, 0.2974], ["Ge", 0.3778, 0.375, 0.2974], ["Si", 0.1223, 0.625, 0.2974], ["Ge", 0.3778, 0.875, 0.2974], ["Si", 0.6223, 0.125, 0.2974], ["Ge", 0.8778, 0.375, 0.2974], ["Si", 0.6223, 0.625, 0.2974], ["Ge", 0.8778, 0.875, 0.2974], ["Si", 0.0027, 0.0, 0.2549], ["Ge", 0.2472, 0.25, 0.2549], ["Si", 0.0027, 0.5, 0.2549], ["Ge", 0.2472, 0.75, 0.2549], ["Si", 0.5027, 0.0, 0.2549], ["Ge", 0.7472, 0.25, 0.2549], ["Si", 0.5027, 0.5, 0.2549], ["Ge", 0.7472, 0.75, 0.2549], ["Si", 0.1223, 0.375, 0.2124], ["Ge", 0.3778, 0.125, 0.2124], ["Si", 0.1223, 0.875, 0.2124], ["Ge", 0.3778, 0.625, 0.2124], ["Si", 0.6223, 0.375, 0.2124], ["Ge", 0.8778, 0.125, 0.2124], ["Si", 0.6223, 0.875, 0.2124], ["Ge", 0.8778, 0.625, 0.2124], ["Si", 0.0027, 0.25, 0.1699], ["Ge", 0.2472, 0.0, 0.1699], ["Si", 0.0027, 0.75, 0.1699], ["Ge", 0.2472, 0.5, 0.1699], ["Si", 0.5027, 0.25, 0.1699], ["Ge", 0.7472, 0.0, 0.1699], ["Si", 0.5027, 0.75, 0.1699], ["Ge", 0.7472, 0.5, 0.1699], ["Si", 0.1223, 0.125, 0.1275], ["Ge", 0.3778, 0.375, 0.1275], ["Si", 0.1223, 0.625, 0.1275], ["Ge", 0.3778, 0.875, 0.1275], ["Si", 0.6223, 0.125, 0.1275], ["Ge", 0.8778, 0.375, 0.1275], ["Si", 0.6223, 0.625, 0.1275], ["Ge", 0.8778, 0.875, 0.1275], ["Si", 0.003, 0.0046, 0.0829], ["Ge", 0.2462, 0.2532, 0.0809], ["Si", 0.0154, 0.4939, 0.0849], ["Ge", 0.2495, 0.7473, 0.084], ["Si", 0.4988, 0.0064, 0.084], ["Ge", 0.752, 0.2454, 0.0826], ["Si", 0.5042, 0.4976, 0.087], ["Ge", 0.7513, 0.7481, 0.0876], ["Si", 0.1143, 0.3695, 0.0347], ["Ge", 0.3831, 0.131, 0.0366], ["Si", 0.1286, 0.8784, 0.0423], ["Ge", 0.3892, 0.6241, 0.044], ["Si", 0.6173, 0.3709, 0.0443], ["Ge", 0.8853, 0.1311, 0.0349], ["Si", 0.6282, 0.8783, 0.0479], ["Ge", 0.8929, 0.6288, 0.0477], ["Si", 0.992, 0.1768, 0.9702], ["Ge", 0.2389, 0.01, 0.9947], ["Si", 0.9902, 0.77, 0.0031], ["Ge", 0.2894, 0.4899, 0.9948], ["Si", 0.4961, 0.2726, 0.9941], ["Ge", 0.7612, 0.9705, 0.9996], ["Si", 0.5367, 0.7358, 0.0084], ["Ge", 0.7375, 0.5206, 0.0121], ["La", 0.7121, 0.1403, 0.9063], ["Al", 0.132, 0.76, 0.5919], ["O", 0.7463, 0.4645, 0.8046], ["O", 0.8066, 0.749, 0.4751], ["O", 0.4316, 0.6922, 0.5949], ["O", 0.4833, 0.0087, 0.4794], ["Al", 0.1322, 0.4165, 0.5871], ["La", 0.6136, 0.7189, 0.5241], ["O", 0.3903, 0.5511, 0.6665], ["O", 0.7837, 0.4892, 0.9609], ["O", 0.7472, 0.1062, 0.6811], ["O", 0.7132, 0.7317, 0.6366], ["O", 0.2928, 0.781, 0.4697], ["O", 0.406, 0.3307, 0.5353], ["La", 0.9419, 0.8832, 0.9105], ["O", 0.6425, 0.6413, 0.9951], ["Al", 0.5705, 0.0078, 0.5263], ["La", 0.1111, 0.936, 0.8084], ["O", 0.2683, 0.9932, 0.859], ["O", 0.846, 0.2424, 0.8463], ["O", 0.7908, 0.7036, 0.903], ["Al", 0.1169, 0.6408, 0.7688], ["La", 0.003, 0.2526, 0.5032], ["O", 0.6098, 0.299, 0.8631], ["O", 0.1171, 0.0994, 0.9733], ["O", 0.1129, 0.5248, 0.8043], ["O", 0.9673, 0.8792, 0.5322], ["O", 0.3274, 0.9608, 0.7748], ["O", 0.9617, 0.6813, 0.7615], ["O", 0.2709, 0.2128, 0.6787], ["O", 0.0598, 0.0854, 0.6552], ["O", 0.0316, 0.2935, 0.943], ["O", 0.9116, 0.5614, 0.681], ["O", 0.312, 0.5617, 0.9423], ["Al", 0.776, 0.9622, 0.8153], ["O", 0.3712, 0.4944, 0.8423], ["Al", 0.323, 0.6022, 0.6204], ["O", 0.2763, 0.4828, 0.5892], ["O", 0.1288, 0.6876, 0.544], ["O", 0.5659, 0.2362, 0.9527], ["La", 0.7259, 0.2004, 0.615], ["O", 0.7052, 0.9342, 0.5128], ["La", 0.6022, 0.3359, 0.5138], ["O", 0.9603, 0.476, 0.4685], ["La", 0.9081, 0.6149, 0.8405], ["O", 0.7818, 0.4033, 0.6296], ["O", 0.1375, 0.6079, 0.4416], ["La", 0.6302, 0.544, 0.6206], ["Al", 0.8203, 0.8023, 0.6032], ["O", 0.7871, 0.7101, 0.5602], ["O", 0.321, 0.2505, 0.8586], ["O", 0.2, 0.6942, 0.6346], ["O", 0.0572, 0.5344, 0.887], ["O", 0.7091, 0.6389, 0.7441], ["La", 0.5537, 0.5743, 0.7864], ["O", 0.0896, 0.2076, 0.8124], ["O", 0.5239, 0.3128, 0.6275], ["Al", 0.9312, 0.1909, 0.8041], ["Al", 0.8133, 0.7539, 0.7542], ["Al", 0.7464, 0.3654, 0.8464], ["O", 0.6235, 0.6289, 0.4451], ["O", 0.8862, 0.8656, 0.9878], ["Al", 0.9305, 0.4461, 0.6446], ["O", 0.6243, 0.5156, 0.5498], ["O", 0.3842, 0.763, 0.7243], ["La", 0.6459, 0.1703, 0.7438], ["La", 0.617, 0.8317, 0.8928], ["O", 0.0407, 0.7119, 0.9612], ["La", 0.9937, 0.0388, 0.5875], ["Al", 0.3314, 0.6182, 0.7123], ["La", 0.4342, 0.3462, 0.6985], ["O", 0.4776, 0.752, 0.8076], ["O", 0.6456, 0.0434, 0.8013], ["Al", 0.427, 0.6668, 0.9316], ["O", 0.1064, 0.1173, 0.4398], ["La", 0.0009, 0.4989, 0.9484], ["O", 0.1736, 0.6182, 0.7196], ["Al", 0.396, 0.851, 0.5933], ["La", 0.4361, 0.0859, 0.8207], ["La", 0.9539, 0.5985, 0.5321], ["La", 0.1688, 0.9075, 0.5089], ["La", 0.1345, 0.1707, 0.8845], ["O", 0.6222, 0.1478, 0.4391], ["O", 0.6325, 0.3744, 0.7204], ["O", 0.0978, 0.4164, 0.5345], ["O", 0.4941, 0.8909, 0.5525], ["La", 0.3791, 0.2231, 0.5901], ["O", 0.7702, 0.9607, 0.8697], ["O", 0.2366, 0.8797, 0.5792], ["O", 0.0407, 0.7712, 0.8545], ["O", 0.9297, 0.97, 0.4583], ["La", 0.8231, 0.45, 0.7348], ["O", 0.8301, 0.8608, 0.7144], ["Al", 0.3628, 0.8057, 0.7762], ["O", 0.4301, 0.9332, 0.6377], ["O", 0.7876, 0.2864, 0.474], ["La", 0.264, 0.3627, 0.7983], ["O", 0.6981, 0.9631, 0.9496], ["O", 0.7903, 0.4712, 0.8835], ["O", 0.7881, 0.9575, 0.6112], ["O", 0.1122, 0.0945, 0.5314], ["O", 0.0986, 0.9209, 0.7258], ["O", 0.4968, 0.9982, 0.8881], ["O", 0.286, 0.9622, 0.9465], ["O", 0.4842, 0.7777, 0.9644], ["La", 0.0244, 0.7355, 0.6847], ["O", 0.8803, 0.1993, 0.566], ["La", 0.3172, 0.9916, 0.6996], ["Al", 0.3522, 0.933, 0.8998], ["O", 0.1611, 0.2704, 0.6048], ["La", 0.6418, 0.914, 0.6695], ["O", 0.008, 0.5021, 0.6021], ["O", 0.2143, 0.3138, 0.4703], ["O", 0.9015, 0.1043, 0.9397], ["O", 0.3906, 0.3669, 0.9772], ["O", 0.559, 0.5902, 0.9121], ["La", 0.2203, 0.6414, 0.8611], ["Al", 0.8495, 0.8921, 0.4972], ["Al", 0.1249, 0.231, 0.6559], ["O", 0.3838, 0.5056, 0.7473], ["O", 0.22, 0.7431, 0.7929], ["O", 0.576, 0.1459, 0.5538], ["O", 0.9845, 0.7973, 0.6125], ["O", 0.7854, 0.8068, 0.8041], ["O", 0.0082, 0.3294, 0.6703], ["O", 0.4246, 0.2455, 0.7686], ["O", 0.4754, 0.4604, 0.4668], ["Al", 0.7184, 0.5672, 0.9184], ["O", 0.3759, 0.7719, 0.8948], ["O", 0.0285, 0.0157, 0.8695], ["La", 0.9387, 0.0543, 0.7136], ["La", 0.2864, 0.477, 0.508], ["La", 0.4463, 0.3765, 0.8964], ["O", 0.9064, 0.0316, 0.7932], ["O", 0.8687, 0.2427, 0.7569], ["O", 0.5147, 0.0431, 0.7102]]}, "structure_after_r2scan": {"lattice_angstrom": [[11.106, 0.0, 0.0], [0.0, 11.106, 0.0], [0.0, 0.0, 32.675]], "sites_fractional": [["Si", 0.0023, 0.0141, 0.4211], ["Ge", 0.2117, 0.2328, 0.4231], ["Si", 0.0188, 0.5135, 0.4265], ["Ge", 0.237, 0.7203, 0.4233], ["Si", 0.5239, 0.0303, 0.4338], ["Ge", 0.7431, 0.2383, 0.4242], ["Si", 0.5217, 0.5191, 0.4253], ["Ge", 0.7363, 0.7247, 0.4226], ["Si", 0.1107, 0.3732, 0.3806], ["Ge", 0.3767, 0.1218, 0.3885], ["Si", 0.1184, 0.8694, 0.3846], ["Ge", 0.3818, 0.6187, 0.3809], ["Si", 0.6249, 0.3777, 0.3836], ["Ge", 0.875, 0.125, 0.3786], ["Si", 0.618, 0.8803, 0.3884], ["Ge", 0.8839, 0.6198, 0.3819], ["Si", 0.9984, 0.25, 0.3375], ["Ge", 0.2476, 0.9981, 0.3424], ["Si", 0.0012, 0.7501, 0.3397], ["Ge", 0.2453, 0.496, 0.3397], ["Si", 0.4995, 0.2493, 0.3423], ["Ge", 0.7413, 0.995, 0.3404], ["Si", 0.5035, 0.7536, 0.3413], ["Ge", 0.7486, 0.4987, 0.3397], ["Si", 0.1223, 0.125, 0.2974], ["Ge", 0.3778, 0.375, 0.2974], ["Si", 0.1223, 0.625, 0.2974], ["Ge", 0.3778, 0.875, 0.2974], ["Si", 0.6223, 0.125, 0.2974], ["Ge", 0.8778, 0.375, 0.2974], ["Si", 0.6223, 0.625, 0.2974], ["Ge", 0.8778, 0.875, 0.2974], ["Si", 0.0027, 0.0, 0.2549], ["Ge", 0.2472, 0.25, 0.2549], ["Si", 0.0027, 0.5, 0.2549], ["Ge", 0.2472, 0.75, 0.2549], ["Si", 0.5027, 0.0, 0.2549], ["Ge", 0.7472, 0.25, 0.2549], ["Si", 0.5027, 0.5, 0.2549], ["Ge", 0.7472, 0.75, 0.2549], ["Si", 0.1223, 0.375, 0.2124], ["Ge", 0.3778, 0.125, 0.2124], ["Si", 0.1223, 0.875, 0.2124], ["Ge", 0.3778, 0.625, 0.2124], ["Si", 0.6223, 0.375, 0.2124], ["Ge", 0.8778, 0.125, 0.2124], ["Si", 0.6223, 0.875, 0.2124], ["Ge", 0.8778, 0.625, 0.2124], ["Si", 0.0027, 0.25, 0.1699], ["Ge", 0.2472, 0.0, 0.1699], ["Si", 0.0027, 0.75, 0.1699], ["Ge", 0.2472, 0.5, 0.1699], ["Si", 0.5027, 0.25, 0.1699], ["Ge", 0.7472, 0.0, 0.1699], ["Si", 0.5027, 0.75, 0.1699], ["Ge", 0.7472, 0.5, 0.1699], ["Si", 0.1223, 0.125, 0.1275], ["Ge", 0.3778, 0.375, 0.1275], ["Si", 0.1223, 0.625, 0.1275], ["Ge", 0.3778, 0.875, 0.1275], ["Si", 0.6223, 0.125, 0.1275], ["Ge", 0.8778, 0.375, 0.1275], ["Si", 0.6223, 0.625, 0.1275], ["Ge", 0.8778, 0.875, 0.1275], ["Si", 0.0022, 0.0039, 0.0826], ["Ge", 0.2467, 0.253, 0.0813], ["Si", 0.0143, 0.4946, 0.0852], ["Ge", 0.248, 0.7476, 0.0848], ["Si", 0.4973, 0.0063, 0.0847], ["Ge", 0.7509, 0.2461, 0.0828], ["Si", 0.5036, 0.4962, 0.0876], ["Ge", 0.7497, 0.7481, 0.088], ["Si", 0.1111, 0.3672, 0.0359], ["Ge", 0.3794, 0.1264, 0.0365], ["Si", 0.1251, 0.873, 0.0417], ["Ge", 0.385, 0.621, 0.0458], ["Si", 0.6147, 0.3695, 0.0439], ["Ge", 0.8789, 0.1275, 0.0354], ["Si", 0.6218, 0.8751, 0.0491], ["Ge", 0.8877, 0.6254, 0.0477], ["Si", 0.979, 0.1638, 0.9704], ["Ge", 0.2333, 0.0067, 0.9944], ["Si", 0.984, 0.7652, 0.0032], ["Ge", 0.2837, 0.4851, 0.9982], ["Si", 0.4895, 0.2702, 0.9951], ["Ge", 0.7567, 0.9659, 0.0024], ["Si", 0.5274, 0.7341, 0.0098], ["Ge", 0.729, 0.5225, 0.0116], ["La", 0.6883, 0.1148, 0.9066], ["Al", 0.1284, 0.7389, 0.593], ["O", 0.7261, 0.4417, 0.8019], ["O", 0.7963, 0.7391, 0.4735], ["O", 0.4212, 0.6655, 0.5951], ["O", 0.4823, 0.9948, 0.4795], ["Al", 0.1186, 0.3982, 0.5862], ["La", 0.6077, 0.7007, 0.5226], ["O", 0.3772, 0.5284, 0.669], ["O", 0.7741, 0.4898, 0.9602], ["O", 0.7435, 0.0909, 0.6807], ["O", 0.7089, 0.7088, 0.6384], ["O", 0.2956, 0.7554, 0.4715], ["O", 0.3964, 0.3251, 0.5334], ["La", 0.9139, 0.8627, 0.91], ["O", 0.6344, 0.6433, 0.9948], ["Al", 0.565, 0.991, 0.5278], ["La", 0.1008, 0.9161, 0.8096], ["O", 0.2601, 0.9779, 0.8584], ["O", 0.8214, 0.2238, 0.8445], ["O", 0.7679, 0.6876, 0.8979], ["Al", 0.1067, 0.6292, 0.7716], ["La", 0.9978, 0.2364, 0.5041], ["O", 0.5796, 0.2695, 0.8577], ["O", 0.1105, 0.0994, 0.9764], ["O", 0.0916, 0.5111, 0.8059], ["O", 0.965, 0.8424, 0.5276], ["O", 0.3302, 0.9373, 0.7746], ["O", 0.9547, 0.6776, 0.7634], ["O", 0.2673, 0.1859, 0.6709], ["O", 0.0462, 0.0659, 0.6525], ["O", 0.0145, 0.2833, 0.9441], ["O", 0.9169, 0.5436, 0.6834], ["O", 0.2923, 0.5576, 0.9462], ["Al", 0.7641, 0.9476, 0.8148], ["O", 0.3446, 0.481, 0.8459], ["Al", 0.3129, 0.5786, 0.6225], ["O", 0.2656, 0.4564, 0.5924], ["O", 0.1349, 0.6653, 0.5451], ["O", 0.5548, 0.2332, 0.9529], ["La", 0.7178, 0.1882, 0.616], ["O", 0.7026, 0.9221, 0.5146], ["La", 0.589, 0.3195, 0.5107], ["O", 0.9516, 0.4738, 0.4676], ["La", 0.8913, 0.5892, 0.8407], ["O", 0.7767, 0.3867, 0.6368], ["O", 0.133, 0.5999, 0.4411], ["La", 0.6202, 0.5218, 0.6195], ["Al", 0.8121, 0.7781, 0.6041], ["O", 0.7768, 0.691, 0.5604], ["O", 0.3041, 0.2365, 0.8621], ["O", 0.1913, 0.6729, 0.6362], ["O", 0.0324, 0.5175, 0.8895], ["O", 0.7066, 0.6219, 0.7426], ["La", 0.5443, 0.5546, 0.7795], ["O", 0.0739, 0.1914, 0.8155], ["O", 0.5218, 0.3075, 0.6273], ["Al", 0.9176, 0.1749, 0.805], ["Al", 0.8054, 0.7405, 0.755], ["Al", 0.7169, 0.3426, 0.8442], ["O", 0.6163, 0.6241, 0.4422], ["O", 0.8797, 0.8606, 0.9891], ["Al", 0.9295, 0.4305, 0.646], ["O", 0.6204, 0.4954, 0.5482], ["O", 0.3978, 0.7202, 0.7325], ["La", 0.6433, 0.1515, 0.7438], ["La", 0.5904, 0.7975, 0.8722], ["O", 0.0301, 0.7058, 0.9609], ["La", 0.9803, 0.0154, 0.5862], ["Al", 0.3208, 0.5925, 0.7152], ["La", 0.4173, 0.32, 0.7004], ["O", 0.4784, 0.7335, 0.8132], ["O", 0.6311, 0.023, 0.8002], ["Al", 0.4099, 0.6627, 0.9349], ["O", 0.0997, 0.1135, 0.4394], ["La", 0.9907, 0.4869, 0.9524], ["O", 0.1653, 0.6103, 0.7224], ["Al", 0.3923, 0.826, 0.5948], ["La", 0.4228, 0.0803, 0.8211], ["La", 0.9493, 0.5939, 0.5309], ["La", 0.17, 0.8828, 0.5104], ["La", 0.1241, 0.1442, 0.8883], ["O", 0.6167, 0.1428, 0.4402], ["O", 0.6128, 0.3571, 0.7241], ["O", 0.0886, 0.405, 0.5336], ["O", 0.489, 0.8706, 0.5535], ["La", 0.3694, 0.2239, 0.5905], ["O", 0.7523, 0.9419, 0.869], ["O", 0.2332, 0.859, 0.5811], ["O", 0.0216, 0.7489, 0.8537], ["O", 0.9186, 0.9679, 0.4583], ["La", 0.8102, 0.4304, 0.7323], ["O", 0.8213, 0.8481, 0.7154], ["Al", 0.3611, 0.7836, 0.7806], ["O", 0.4279, 0.8954, 0.6414], ["O", 0.7881, 0.2727, 0.4745], ["La", 0.2403, 0.3469, 0.8017], ["O", 0.6878, 0.9642, 0.9544], ["O", 0.7446, 0.451, 0.8819], ["O", 0.7801, 0.9332, 0.6112], ["O", 0.0965, 0.068, 0.5296], ["O", 0.0957, 0.9102, 0.7262], ["O", 0.4921, 0.9772, 0.8866], ["O", 0.2772, 0.9769, 0.9438], ["O", 0.457, 0.7736, 0.9689], ["La", 0.0177, 0.7221, 0.6859], ["O", 0.8716, 0.1807, 0.5672], ["La", 0.3148, 0.9772, 0.7008], ["Al", 0.3456, 0.9231, 0.9], ["O", 0.1453, 0.2467, 0.5996], ["La", 0.6386, 0.8947, 0.6695], ["O", 0.9955, 0.4851, 0.6013], ["O", 0.2064, 0.3086, 0.4699], ["O", 0.8966, 0.0862, 0.9391], ["O", 0.3827, 0.3641, 0.9794], ["O", 0.5377, 0.5833, 0.9145], ["La", 0.1992, 0.6267, 0.8657], ["Al", 0.8436, 0.8793, 0.4957], ["Al", 0.1179, 0.2077, 0.6513], ["O", 0.3632, 0.4745, 0.7491], ["O", 0.2156, 0.725, 0.7966], ["O", 0.5644, 0.1315, 0.5542], ["O", 0.9776, 0.7748, 0.611], ["O", 0.7626, 0.7907, 0.8042], ["O", 0.0132, 0.3133, 0.669], ["O", 0.3897, 0.2223, 0.7674], ["O", 0.4667, 0.4625, 0.4668], ["Al", 0.6973, 0.5568, 0.9177], ["O", 0.3579, 0.7617, 0.8965], ["O", 0.0181, 0.9898, 0.8703], ["La", 0.9346, 0.0404, 0.7133], ["La", 0.2748, 0.4748, 0.5079], ["La", 0.4344, 0.3666, 0.8961], ["O", 0.8942, 0.0154, 0.7932], ["O", 0.863, 0.2267, 0.7563], ["O", 0.508, 0.0407, 0.7069]]}, "definitions": "The barrier for holes is the channel's valence edge less the insulator's, and that for electrons is the insulator's conduction edge less the channel's. By our own rule, the glass's valence edge passes over one filled level for every 20 anions, which in oxides usually puts it 0.2 to 0.7 eV under the highest, and with nitrogen can put it further. Its conduction edge passes over up to as many empty levels that are spread over fewer than ten atoms.", "run_times": ["r²SCAN and HSE06 on the channel's crystal in our DFT code (8 atoms): 40 s on 16 vCPUs (AMD EPYC).", "melt, quench and vibrations of the glass with PET-MAD, 6 runs (100 atoms): 806 to 864 s each on 4 vCPUs (Intel Xeon).", "r²SCAN relaxation of the glass in our DFT code, 6 runs (100 atoms): 93 to 363 s each on 16 vCPUs (AMD EPYC, Intel Xeon).", "levels of the glass in our DFT code, once with HSE06 and twice with dielectric-dependent PBE0, 6 runs (100 atoms): 216 to 385 s each on 16 vCPUs (AMD EPYC).", "melt and quench of the insulator on the channel with PET-MAD, 10 runs (224 atoms): 585 to 1,406 s each on 16 vCPUs (AMD EPYC, Intel Xeon).", "r²SCAN relaxation of the stack in our DFT code, 10 runs (224 atoms): 235 to 624 s each on 16 vCPUs (AMD EPYC, Intel Xeon)."]}